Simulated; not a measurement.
{"formula": "YAsP4", "space_group": "P2_1/m", "property": "relaxed structure and formation energy", "method": {"name": "r²SCAN", "program": "dft", "known_error": "On compounds other than oxides and halides in our tests, it missed measured formation enthalpies by 0.06 eV per atom and volumes by 1.6% on average. Its competing phases and elements may have used one too. Put on one zero, their energies agreed within 0.13 meV per atom in nine of ten, but about one magnetic run in fifty ended in another state."}, "notes": ["A learned potential took the relaxation's first steps, and DFT finished it. No distortion of lower symmetry was looked for, except any that an order of spins or orbitals brings, so the crystal may be unstable against one.", "The hull is built from a list of measured and predicted phases of these elements, in the same method. Most of those were relaxed by a learned potential and then loosely by DFT, which in a few left the potential's cell as it was.", "In our tests the cohesive energies of 22 transition metals missed by 0.4 eV per atom on average, and a compound carries its elements' errors in proportion.", "A label such as P1 counts that element's sites, in the structure's order.", "The formation energy is relative to hcp Y (ferromagnetic in r²SCAN, unlike the real metal; the moments lower that metal by about 40 meV per Y atom), black As (not its usual form) and black P (measured enthalpies usually start from red P or else from white P, which lies higher).", "Our list of phases has no other structure of this formula, so none was compared."], "caution": "Some of these results are doubtful; see the notes after them.", "values": {"formation_energy_eV_per_atom": -0.632, "energy_above_hull_meV_per_atom": 15, "cohesive_energy_eV_per_atom": 4.05, "band_gap_eV": 0.44, "gap_is_direct": false, "least_direct_gap_eV": 0.93, "density_g_per_cm3": 3.77, "volume_Å3_per_atom": 21.12, "magnetic_order": "none", "dimensions_of_bonding": 3, "is_polar": false, "nearest_neighbours_Å": {"P–P": 2.16, "As–P": 2.32, "Y–P": 2.95}, "neighbours": {"Y": "6 P (2 at 2.95 and 4 at 3.02 Å) and 2 As at 3.00 and 3.06 Å [1 more As at 3.94 Å]", "As": "2 P at 2.32 Å (83° apart) and 2 Y at 3.00 and 3.06 Å", "P1": "2 P at 2.16 and 2.21 Å (97° apart) and 2 Y at 3.02 Å", "P2": "2 P at 2.16 and 2.18 Å, 1 As at 2.32 Å and 1 Y at 2.95 Å"}, "lowest_mixture_of_other_formulas": [{"formula": "YP5", "space_group": "P2_1/m", "share_of_atoms": 0.75, "formation_energy_eV_per_atom": -0.655, "structure_is_from": "the Materials Project"}, {"formula": "As", "share_of_atoms": 0.167}, {"formula": "YP", "space_group": "Fm-3m", "share_of_atoms": 0.083, "formation_energy_eV_per_atom": -1.872, "structure_is_from": "the Materials Project"}], "energy_above_that_mixture_meV_per_atom": 15}, "structure": {"cell": {"a": 5.004, "b": 9.553, "c": 5.418, "beta": 101.84}, "sites": [["Y", "2e", 0.014, 0.25, 0.1562], ["As", "2e", 0.7368, 0.25, 0.6109], ["P", "4f", 0.2887, 0.0255, 0.9042], ["P", "4f", 0.3827, 0.0886, 0.5481]], "relaxed_in": "r²SCAN", "before_relaxation": {"source": "a calculated one, made by putting other elements into a structure from the Materials Project or the Crystallography Open Database and relaxing it with the learned potential PET-OMat", "space_group": "P2_1/m", "cell": {"a": 4.981, "b": 9.552, "c": 5.436, "beta": 101.57}, "sites": [["Y", "2e", 0.0144, 0.25, 0.1585], ["As", "2e", 0.7467, 0.25, 0.6154], ["P", "4f", 0.2859, 0.0249, 0.905], ["P", "4f", 0.3833, 0.0895, 0.5483]]}}, "notes_on_the_results": {"notes": ["With a gap as narrow as this crystal's, r²SCAN can put the wrong valley lowest, as it does in Ge.", "Through its 6 P, Y shares edges with 2 Y. That count leaves out As.", "No moments survive from a start with parallel spins.", "The band gap is indirect, from the zone-boundary point k = (0.5, 0, 0) to a point near k = (0, 0.09, 0.5). The least direct gap lies at a point near k = (0, 0.12, 0.5). Here k is in the reciprocal axes of the conventional cell.", "In r²SCAN, a gap as narrow as this crystal's is often half the real one, or less."]}, "run_times": {"relaxation_and_ground_state": ["The learned potential PET-MAD, first guess at the structure, which DFT may not use (12 atoms): 14 s on 4 vCPUs (AMD EPYC).", "r²SCAN single point, 3 runs (12 atoms): from 7 s (40 k-points, spin-polarised) to 16 s (168 k-points) on 4 vCPUs, summing to 33 s.", "r²SCAN relaxation (12 atoms, 90 k-points, 7 steps): 14 s on 4 vCPUs (AMD EPYC 9R05).", "r²SCAN single point with band energies, 3 runs (12 atoms, 108 k-points): from 12 s (bands at 30 k-points) to 51 s (bands at 174 k-points) on 4 vCPUs (Intel Xeon), summing to 75 s.", "Together these used 9.1 vCPU-minutes."]}}